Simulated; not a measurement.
{"formula": "Nb2CoGa3", "space_group": "P6_3/mmc", "property": "Bader charges", "method": {"name": "r²SCAN, with Bader's analysis of the density", "program": "our DFT code", "known_error": "In our tests on over 100 crystals, our DFT code's and VASP's mean charges of an element differed by 0.01 e in the median, and by about 0.3 e at most, in perchlorates, where our DFT code's match a calculation with all the electrons."}, "notes": ["A Bader charge is not an oxidation state: in a salt it's usually smaller, and in an alloy it also counts how the atoms share the space.", "Our own script averages the atoms' charges, and gives any maximum of the density on a bond between two like atoms of a non-metal or metalloid to those atoms.", "Electrons between the atoms, as in an electride, count as an atom's unless the density has a maximum there.", "The remaining notes are on the crystal's structure and ground state.", "r²SCAN can give a metal moments that are too large, or that the real one lacks, and can choose the wrong order."], "structure": {"cell": {"a": 5.056, "c": 7.892}, "sites": [["Nb", "4f", "1/3", "2/3", 0.0673], ["Co", "2a", 0, 0, 0], ["Ga", "6h", 0.8316, 0.6632, 0.25]], "relaxed_in": "r²SCAN", "starting_structure": "a calculated one from the Alexandria database"}, "values": {"mean_charges_e": {"Nb": 0.75, "Co": -0.55, "Ga": -0.32}, "mean_basin_volumes_Å3": {"Nb": 15.8, "Co": 13.5, "Ga": 14.1}}, "ground_state": {"method": "r²SCAN", "program": "our DFT code", "energy_above_hull_meV_per_atom": 0, "magnetic_order": "antiferromagnetic"}, "run_times": {"this_property": ["Our DFT code, r²SCAN single point with Bader charges (24 atoms, 400 k-points, spin-polarised): 90 s on 16 vCPUs (AMD EPYC)."]}}